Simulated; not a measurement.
{"formula": "ScCr3O9", "space_group": "Cc", "property": "Bader charges", "method": {"name": "r²SCAN+U (U = 1 eV on Cr), with Bader's analysis of the density", "program": "our DFT code", "known_error": "In our tests on over 100 crystals, our DFT code's and VASP's mean charges of an element differed by 0.01 e in the median, and by about 0.3 e at most, in perchlorates, where our DFT code's match a calculation with all the electrons."}, "notes": ["A Bader charge is not an oxidation state: in a salt it's usually smaller, and in an alloy it also counts how the atoms share the space.", "Our own script averages the atoms' charges, and gives any maximum of the density on a bond between two like atoms of a non-metal or metalloid to those atoms.", "The remaining notes are on the crystal's structure and ground state.", "r²SCAN+U can choose the wrong magnetic order, or give one to a crystal that really has none."], "caution": "The crystal's structure or ground state is in some doubt; see the notes after the results.", "values": {"mean_charges_e": {"Sc": 2.18, "Cr": 2.16, "O": -0.96}, "mean_basin_volumes_Å3": {"Sc": 8.5, "Cr": 8.0, "O": 17.9}}, "structure": {"cell": {"a": 14.188, "b": 7.059, "c": 10.241, "beta": 125.8}, "sites": [["Sc", "4a", 0, 0.2409, 0], ["Cr", "4a", 0.1344, 0.413, 0.8238], ["Cr", "4a", 0.2569, 0.0425, 0.7601], ["Cr", "4a", 0.364, 0.4008, 0.679], ["O", "4a", 0.0284, 0.3427, 0.8342], ["O", "4a", 0.0975, 0.4546, 0.1687], ["O", "4a", 0.1441, 0.0636, 0.1027], ["O", "4a", 0.232, 0.4622, 0.4986], ["O", "4a", 0.2108, 0.2138, 0.833], ["O", "4a", 0.3322, 0.1685, 0.7034], ["O", "4a", 0.3514, 0.0993, 0.4076], ["O", "4a", 0.3888, 0.468, 0.3267], ["O", "4a", 0.4676, 0.3928, 0.6539]], "relaxed_in": "r²SCAN+U (U = 1 eV on Cr)", "starting_structure": "a calculated one from the Alexandria database"}, "ground_state": {"method": "r²SCAN+U", "program": "our DFT code", "energy_above_hull_meV_per_atom": 129, "magnetic_order": "antiferromagnetic", "kind_of_order_is_decided_in_this_method": false}, "notes_on_the_results": {"notes": ["The basins leave out 7% of the cell, where the density is under 0.001 electrons per bohr³.", "The remaining notes are on the crystal's structure and ground state.", "The magnetic order is undecided, since the lowest states are too close to rank with confidence.", "The gap depends on the order: in r²SCAN+U and on the same k-points, another state, with a net moment of 3.0 μB per formula unit, has a gap that is 0.22 eV narrower.", "In our tests on oxides of tetravalent or pentavalent Cr, so narrow a gap in r²SCAN with a U was typically a quarter of HSE06's. So it may be several times too narrow, though the only one that we could set against measurement was too wide."]}, "run_times": {"this_property": ["Our DFT code, r²SCAN+U single point with Bader charges (26 atoms, 108 k-points, spin-polarised): 2.3 min on 16 vCPUs (AMD EPYC)."]}}